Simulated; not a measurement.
{"formula": "TiB", "space_group": "Pnma", "property": "electric field gradients and quadrupole couplings", "method": {"name": "r²SCAN", "program": "dft", "known_error": "In our tests on 74 crystals, 83 quadrupole couplings of various elements lay typically 10% from the measured ones, and within 25% four times in five, though small ones can be far off."}, "notes": ["The gradients are for atoms at rest. Vzz is the tensor's principal value of largest size. A coupling is the size of eQVzz/h, for the isotope's tabulated quadrupole moment Q (Stone, IAEA, INDC(NDS)-0833, 2021)."], "caution": "Some of these results are doubtful; see the notes after them.", "structure": {"cell": {"a": 6.102, "b": 3.048, "c": 4.558}, "sites": [["Ti", "4c", 0.1776, 0.25, 0.1226], ["B", "4c", 0.03, 0.25, 0.5995]], "relaxed_in": "r²SCAN", "starting_structure": "a measured one from the Crystallography Open Database"}, "values": {"sites": {"Ti": {"Vzz_1e21_V_per_m2": 2.27, "asymmetry": 0.26, "isotope": "49Ti", "quadrupole_coupling_size_MHz": 13.5, "highest_NQR_line_MHz": 2.88}, "B": {"Vzz_1e21_V_per_m2": -0.17, "asymmetry": 0.65, "Vzz_axis": "at 85° to its shortest bond (to B)", "isotope": "11B", "quadrupole_coupling_size_MHz": 0.17, "highest_NQR_line_MHz": 0.091}}}, "ground_state": {"method": "r²SCAN", "program": "dft", "energy_above_hull_meV_per_atom": 0, "magnetic_order": "none"}, "notes_on_the_results": {"notes": ["By Löwdin's projections, B's p orbital along the axis of Vzz holds 0.99 electrons, and the two across it 0.90 each on average. These counts move charge from anions to cations, so they compare only between sites with like neighbours, and to about 0.03 electron. So small an imbalance says little about the gradient.", "At Ti, a coarser mesh of k-points may change the gradient by up to a quarter, or by 0.04 × 10²¹ V/m² where it is small."]}, "run_times": {"this_property": ["r²SCAN single point with electric field gradients, 2 runs (8 atoms): 6 s (4,680 k-points) and 6 s (2,100 k-points) on 16 vCPUs (AMD EPYC).", "r²SCAN single point (8 atoms, 1,008 k-points): 16 s on 4 vCPUs (AMD EPYC).", "Together these used 4.3 vCPU-minutes."]}}